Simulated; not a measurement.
{"formula": "Y4Ir2Ag", "space_group": "R-3m", "property": "orbital make-up of the electronic states", "method": {"name": "r²SCAN, with Löwdin's projections of the states", "program": "our DFT code", "known_error": "In our tests on 61 crystals, our DFT code and VASP agreed within 0.05 eV on a centre and 1 point on a share nine times in ten, but another choice of orbitals often changes a share by 10 to 60% of itself, and typically moves a centre by 0.1 eV, or by 0.3 for an early metal's d and 0.7 for a metal's p."}, "notes": ["Our DFT code projects the states on free atoms' orbitals, made orthogonal by Löwdin's method, and our own script averages over energy, so counts and shares are approximate.", "A shell's centre is the mean energy of the middle 80% of its filled states, over all its element's atoms, and its marks are the means around their 10% and 90% points. Its count includes its share of the bonds, so a formally empty shell has one too.", "Energies are from the Fermi level, and states are counted down to −12 eV, or −17 for Y 4d. A shell may have gaps between its marks, so its centre is a mean and needn't be a level. Weight in a distant band can pull a mark far out, and the centre too.", "Densities of states are of both spins, and are converged to about 5%, except beside narrow peaks and in dips. Those at the Fermi level are averaged over about 0.1 eV, so beside a steep edge they take in its tail.", "The rest of the states lies in shells that aren't named, such as most elements' outer s, or in no orbital, as between the atoms. Most metals' empty p shells aren't projected on, so their neighbours' counts and shares take in part of that weight.", "The d shell of Y is wide enough to take in part of the neighbours' states, so its weight in the filled states and at the Fermi level can be too high.", "These states are calculated without spin–orbit coupling, which would split Ir 5d."], "values": {"filled_shells": {"Y 4d": {"electrons_per_atom": 2.1, "centre_eV": -2.26, "lower_mark_eV": -4.5, "upper_mark_eV": -0.3}, "Ir 5d": {"electrons_per_atom": 8.1, "centre_eV": -2.62, "lower_mark_eV": -3.2, "upper_mark_eV": -2.0}, "Ag 4d": {"electrons_per_atom": 9.7, "centre_eV": -5.63, "lower_mark_eV": -5.8, "upper_mark_eV": -4.9}}, "states_at_the_fermi_level_per_eV_per_atom": 0.64, "mean_states_per_eV_per_atom_in_ranges_from_the_fermi_level": {"−1.5 to 0 eV": 0.44, "−0.3 to 0 eV": 0.6, "0 to 0.3 eV": 0.67, "0 to 1.5 eV": 0.75}, "shares_at_the_fermi_level_percent": {"Y 4d": 63, "Ir 5d": 8, "Ag 4d": 2, "the rest": 27}, "states_at_the_fermi_level_per_eV_per_atom_of_its_element": {"Y 4d": 0.71, "Ir 5d": 0.18, "Ag 4d": 0.075}}, "structure": {"cell": {"a": 4.894, "c": 23.662}, "sites": [["Y", "6c", 0, 0, 0.1286], ["Y", "6c", 0, 0, 0.3793], ["Ir", "6c", 0, 0, 0.2508], ["Ag", "3a", 0, 0, 0]], "relaxed_in": "r²SCAN", "starting_structure": "a calculated one from the Alexandria database"}, "ground_state": {"method": "r²SCAN", "program": "our DFT code", "energy_above_hull_meV_per_atom": 18, "magnetic_order": "none"}, "notes_on_the_results": {"notes": ["Within 1.5 eV of the Fermi level the density of states, per eV and atom and averaged over about 0.1 eV, is highest (1.18) at +1.45 eV. Within 1.5 eV of the Fermi level it is lowest (0.24) at −0.80 eV."]}, "run_times": {"this_property": ["Our DFT code, r²SCAN single point with density of states (7 atoms, 9×9×9 k-mesh, 16×16×16 k-mesh for the density of states): 26 s on 16 vCPUs (AMD EPYC)."]}}